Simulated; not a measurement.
{"formula": "BaAu2P4", "space_group": "Fddd", "property": "point defect", "of": {"defect": "N on P's site"}, "method": {"name": "HSE06 supercell at one k-point, with the atoms held where r²SCAN left them after a search in PBEsol, and corrected for its size", "program": "VASP 6.6.1, with our DFT code for the band gap and the permittivities, and pydefect 0.10.1 for the correction", "known_error": "This sort of defect wasn't checked systematically, but donors' levels deeper than 0.1 eV were 0.3 eV from measured ones on average, and anion vacancies' 0.5 eV."}, "notes": ["Charges from +2 to −2 were calculated, in a supercell of 56 atoms whose images lie 11.1 Å apart. There, at one mean-value k-point, away from Γ, VASP relaxed 13 defect structures with PBEsol, and then, with r²SCAN, the best at each charge that the defect held. A relaxation stops, often at its first step in the second functional, once it is predicted to gain under 4 meV more in the first or 8 meV in the second, and that gain is counted. One that runs out of steps may have up to 50 meV left. The size correction (after Kumagai and Oba) uses a static permittivity of 14 to 24 by axis.", "An electron that might trap itself beside it wasn't sought. Only the nearest neighbours are listed, so longer bonds may be left out."], "caution": "The crystal's structure or ground state is in some doubt; see the notes after the results.", "values": {"host_band_gap_eV": 0.69, "stable_charges": [0], "transition_levels": []}, "structure": {"origin_choice": 2, "cell": {"a": 6.456, "b": 9.061, "c": 22.313}, "sites": [["Ba", "8a", 0.125, 0.125, 0.125], ["Au", "16g", 0.125, 0.125, 0.2892], ["P", "32h", 0.0638, 0.0116, 0.546]], "relaxed_in": "r²SCAN", "starting_structure": "a measured one from the Crystallography Open Database"}, "ground_state": {"method": "r²SCAN", "program": "our DFT code", "energy_above_hull_meV_per_atom": 0, "magnetic_order": "none"}, "notes_on_the_results": {"notes": ["VASP then ran HSE06 on two of the defect's structures and on the perfect cell, with the atoms held. Those are the states that were stable in r²SCAN or might become so, and the hybrid hasn't tested any other charge. The valence-band top is the perfect cell's highest level, moved by r²SCAN's step from its k-point to the true top, and the gap of 0.7 eV is HSE06's by our DFT code. These values leave out spin–orbit coupling, which widens the ground state's gap by 0.05 eV.", "The defect is neutral at every Fermi level, with no level found in the gap. No positive state was found to be stable in the gap (though the crossing (+1/0) lies only 0.37 eV inside the valence band). No negative state was found to be stable in the gap.", "Counting from the valence-band top, the study from r²SCAN's energies, in the same gap, has no level in the gap.", "At a charge of 0, it has 2 P at 1.71 to 1.74 Å and 1 Au at 2.12 Å, where P had 2 P at 2.21 Å and 1 Au at 2.36 Å, and lies 0.5 Å off the site.", "The remaining notes are on the crystal's structure and ground state.", "In r²SCAN, a gap as narrow as this crystal's is often half the real one, or less."]}, "run_times": {"this_property": ["Our DFT code, r²SCAN single point (14 atoms, 32 k-points): 8 s on 4 vCPUs (AMD EPYC).", "Our DFT code, HSE06 single point with band energies (14 atoms, 63 k-points, bands at 5 k-points): 3.9 min on 16 vCPUs (AMD EPYC).", "Our DFT code, r²SCAN single point with band energies (14 atoms, 72 k-points, bands at 4 k-points): 14 s on 4 vCPUs (AMD EPYC).", "Our DFT code, r²SCAN DFPT Γ-point phonons, permittivity and Born charges with their ground state (14 atoms, 96 k-points, 280-point k-mesh for the density and further k-points of its own for the field's response): 2.0 min on 16 vCPUs (AMD EPYC).", "Our DFT code, r²SCAN DFPT Γ-point phonons with their ground state (14 atoms, 297 k-points): 1.8 min on 16 vCPUs (AMD EPYC).", "pydefect, finite-size charge corrections, 29 runs: 2 to 6 s each on 4 vCPUs, summing to 1.7 min.", "Its runs, timed or not, include those on the perfect crystal, and the semilocal search for the defect's structures."]}}